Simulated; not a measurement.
{"formula": "Y2FeC4", "space_group": "Ibam", "property": "electric field gradients and quadrupole couplings", "method": {"name": "r²SCAN", "program": "dft", "known_error": "In our tests on 74 crystals, none a known magnet or with a U, 83 quadrupole couplings lay typically 10% from the measured ones, but small ones can be far off, and in four salts with nearly degenerate d orbitals Fe's Mössbauer splittings were mostly 1.6 to 3 times too large."}, "notes": ["The gradients are for atoms at rest. Vzz is the tensor's principal value of largest size. A site's number counts its element's sites in the structure's order.", "The gradients are those of the magnetic state, whose order, uneven filling of the orbitals or slight distortion can give a site a gradient or an asymmetry that the structure's symmetry forbids. Where it makes a site's atoms differ, the largest is given.", "The remaining notes are on the crystal's structure and ground state.", "r²SCAN puts the magnetic metals Cr, Fe and Co too low in energy beside many of their compounds, so one that has been made can seem unstable, most of all where that element is among its competing phases."], "caution": "Some of these results are doubtful; see the notes after them.", "structure": {"cell": {"a": 7.451, "b": 9.663, "c": 5.008}, "sites": [["Y", "8j", 0.1579, 0.356, 0], ["Fe", "4a", 0, 0, 0.25], ["C", "8j", 0.1638, 0.6286, 0], ["C", "8j", 0.1648, 0.0777, 0]], "relaxed_in": "r²SCAN", "starting_structure": "a calculated one from the Materials Project"}, "values": {"sites": {"Y": {"Vzz_1e21_V_per_m2": 4.71, "asymmetry": 0.11}, "Fe": {"Vzz_1e21_V_per_m2": -7.54, "asymmetry": 0.31}, "C1": {"Vzz_1e21_V_per_m2": -1.99, "asymmetry": 0.48, "Vzz_axis": "towards a neighbouring C"}, "C2": {"Vzz_1e21_V_per_m2": -3.49, "asymmetry": 0.44, "Vzz_axis": "towards a neighbouring C"}}}, "ground_state": {"method": "r²SCAN", "program": "dft", "energy_above_hull_meV_per_atom": 6, "magnetic_order": "antiferromagnetic"}, "notes_on_the_results": {"notes": ["By Löwdin's projections, C1's p orbital along the axis of Vzz holds 1.15 electrons, and the two across it 1.11 each on average; C2's p orbital along the axis of Vzz holds 1.18 electrons, and the two across it 1.05 each on average. These counts move charge from anions to cations, so they compare only between sites with like neighbours, and to about 0.03 electron. So small an imbalance says little about the gradient.", "At Y and Fe, a coarser mesh of k-points may change the gradient by up to a quarter, or by 0.04 × 10²¹ V/m² where it is small.", "The remaining notes are on the crystal's structure and ground state.", "DFT often gives a metal weak moments that the real one lacks, so this one's may not be real."]}, "run_times": {"this_property": ["r²SCAN single point with electric field gradients, 2 runs (28 atoms, spin-polarised): 83 s (180 k-points) and 2.4 min (300 k-points) on 16 vCPUs (AMD EPYC).", "r²SCAN single point (28 atoms, 288 k-points, spin-polarised): 67 s on 16 vCPUs (AMD EPYC).", "Together these used 79 vCPU-minutes."]}}